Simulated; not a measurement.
{"series": "Fe between the atoms in different crystals, at a charge of −2, as a scatterer of heat", "what_changes": "the host, in order of its own conductivity", "about": "These values are gathered from the members' own records, and the series may have further members that aren't given here. A pair of members is compared in the methods that have both. The methods disagree on it if two put it in opposite orders, each by more than any stated margin, and it's otherwise too close to tell if one is within that margin. Signs are counted likewise. A percentage is null where the mean size is within the margin. Agreement between methods doesn't show that they're right.", "quantities": [{"quantity": "the thermal resistivity that 1e20 defects per cm³ add at 300 K, in m K/kW", "methods_and_checks": ["Each value is from VASP's force constants in that method, our T-matrix for one defect, and phono3py's Boltzmann equation, with our own sum over the three lowest branches. HSE06 and PBEsol take part of their force constants from r²SCAN, so the three aren't independent. Scattering by free carriers is left out, and for dopants that give them the measured added resistivity is typically four times r²SCAN's. For other impurities r²SCAN's is typically off by a factor of 1.6, either way. Both missed our pass mark of 1.5. Defects nearly always lower the conductivity, so the tally of signs says little here."], "members": [{"member": "4H-SiC", "r²SCAN": 3.07, "HSE06": 2.94, "PBEsol": 3.26}, {"member": "diamond", "r²SCAN": 2.19, "HSE06": 1.96, "PBEsol": 2.19}], "agreement": {"all methods": {"on_each_member's_sign": {"agree": 2, "disagree": 0}, "on_each_pair's_order": {"agree": 1, "disagree": 0}}, "HSE06 against r²SCAN": {"on_each_member's_sign": {"agree": 2, "disagree": 0}, "on_each_pair's_order": {"agree": 1, "disagree": 0}, "mean_difference": -0.18, "mean_absolute_difference_as_percent_of_the_mean_size": 6.8, "mean_absolute_difference_in_changes_between_members_as_percent_of_their_mean_size": 11.4}, "PBEsol against r²SCAN": {"on_each_member's_sign": {"agree": 2, "disagree": 0}, "on_each_pair's_order": {"agree": 1, "disagree": 0}, "mean_difference": 0.095, "mean_absolute_difference_as_percent_of_the_mean_size": 3.6, "mean_absolute_difference_in_changes_between_members_as_percent_of_their_mean_size": 21.6}}}, {"quantity": "the fall in the conductivity, as a mean over directions, at 300 K with 1e20 defects per cm³, in per cent", "methods_and_checks": ["Each value is from VASP's force constants in that method, our T-matrix for one defect, and phono3py's Boltzmann equation, with our own sum over the three lowest branches. HSE06 and PBEsol take part of their force constants from r²SCAN, so the three aren't independent. Scattering by free carriers is left out, and for dopants that give them the measured added resistivity is typically four times r²SCAN's. For other impurities r²SCAN's is typically off by a factor of 1.6, either way. Both missed our pass mark of 1.5. Defects nearly always lower the conductivity, so the tally of signs says little here."], "members": [{"member": "4H-SiC", "r²SCAN": 55.9, "HSE06": 57.1, "PBEsol": 57.5}, {"member": "diamond", "r²SCAN": 83.1, "HSE06": 83.1, "PBEsol": 82.9}], "agreement": {"margin": 1.0, "all methods": {"on_each_member's_sign": {"agree": 2, "disagree": 0}, "on_each_pair's_order": {"agree": 1, "disagree": 0}}, "HSE06 against r²SCAN": {"on_each_member's_sign": {"agree": 2, "disagree": 0}, "on_each_pair's_order": {"agree": 1, "disagree": 0}, "mean_difference": 0.6, "mean_absolute_difference_as_percent_of_the_mean_size": 0.9, "mean_absolute_difference_in_changes_between_members_as_percent_of_their_mean_size": 4.4}, "PBEsol against r²SCAN": {"on_each_member's_sign": {"agree": 2, "disagree": 0}, "on_each_pair's_order": {"agree": 1, "disagree": 0}, "mean_difference": 0.7, "mean_absolute_difference_as_percent_of_the_mean_size": 1.3, "mean_absolute_difference_in_changes_between_members_as_percent_of_their_mean_size": 6.6}}}]}